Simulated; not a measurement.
{"series": "CH2CCCCH2*, on the clean faces of conductors", "what_changes": "the face", "about": "These values are gathered from the members' own records, and the series may have further members that aren't given here. A pair of members is compared in the methods that have both. The methods disagree on it if two put it in opposite orders, each by more than any stated margin, and it's otherwise too close to tell if one is within that margin. Signs are counted likewise. A percentage is null where the mean size is within the margin. Agreement between methods doesn't show that they're right.", "quantities": [{"quantity": "the energy of CH2CCCCH2(g) → CH2CCCCH2*, in eV", "methods_and_checks": ["Plane-wave PAW DFT. rev-vdW-DF2 made the structures and vibrations, from starts that learned potentials proposed, and r²SCAN+rVV10, optB88-vdW and RPBE are single points on those structures. optB88-vdW is close kin to rev-vdW-DF2, so their agreement shows little, and RPBE has no dispersion, so it binds large fragments too weakly. A star marks what is adsorbed. Each fragment is alone in its cell on a clean face, where a film that grows is crowded and rough. Energies are electronic, with no zero-point energy unless they say so. Against 9 binding energies of H, O and small molecules on Ru, Rh and Ir, derived from measurements, the mean absolute error was 0.33 eV (29% of the mean size) in rev-vdW-DF2, 0.49 (43%) in r²SCAN+rVV10, 0.33 (29%) in optB88-vdW and 0.29 (25%) in RPBE. In rev-vdW-DF2, all of them were too strong. RPBE's error is mostly that of NH₃ and two alkanes, which it binds too weakly or not at all. In rev-vdW-DF2, 7 differences between them of over 0.2 eV (0.61 on average) were 25% off, and 100% had the right sign. So rev-vdW-DF2 missed our pass mark (0.2 eV and 25%, with differences under 50% off and 85% right in sign). Trends between faces are barely tested. No measured case had a halogen, a precursor or a large ligand, or was on Mo or a compound."], "members": [{"member": "CoSi₂(110)", "rev-vdW-DF2": -3.3, "r²SCAN+rVV10": -3.72, "optB88-vdW": -3.14, "RPBE": -1.86}, {"member": "CsCl-type RuSi(110)", "rev-vdW-DF2": -2.5, "r²SCAN+rVV10": -2.78, "optB88-vdW": -2.29, "RPBE": -0.91}, {"member": "ScSi(010)", "rev-vdW-DF2": -3.39, "r²SCAN+rVV10": -3.64, "optB88-vdW": -3.44, "RPBE": -2.21}], "agreement": {"margin": 0.05, "all methods but RPBE": {"on_each_member's_sign": {"agree": 3, "disagree": 0}, "on_each_pair's_order": {"agree": 2, "disagree": 1}}, "all methods": {"on_each_member's_sign": {"agree": 3, "disagree": 0}, "on_each_pair's_order": {"agree": 2, "disagree": 1}}, "r²SCAN+rVV10 against rev-vdW-DF2": {"on_each_member's_sign": {"agree": 3, "disagree": 0}, "on_each_pair's_order": {"agree": 2, "disagree": 1}, "mean_difference": -0.317, "mean_absolute_difference_as_percent_of_the_mean_size": 10.3, "mean_absolute_difference_in_changes_between_members_as_percent_of_their_mean_size": 19.1}, "optB88-vdW against rev-vdW-DF2": {"on_each_member's_sign": {"agree": 3, "disagree": 0}, "on_each_pair's_order": {"agree": 3, "disagree": 0}, "mean_difference": 0.107, "mean_absolute_difference_as_percent_of_the_mean_size": 4.6, "mean_absolute_difference_in_changes_between_members_as_percent_of_their_mean_size": 29.2}, "RPBE against rev-vdW-DF2": {"on_each_member's_sign": {"agree": 3, "disagree": 0}, "on_each_pair's_order": {"agree": 3, "disagree": 0}, "mean_difference": 1.4, "mean_absolute_difference_as_percent_of_the_mean_size": 45.8, "mean_absolute_difference_in_changes_between_members_as_percent_of_their_mean_size": 46.1}}}]}